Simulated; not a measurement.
{"step": "CCCCC* → CCCC* + C*", "face": "RuAl(100)", "about": "Part of a survey of atoms and small clusters of C, B, Si and P, some with N or O, which a precursor or co-reactant might leave in the thermal atomic layer deposition of RuAl on itself. The slab was cut from the crystal at rev-vdW-DF2's lattice (a = 2.993 Å), and is 8.8 Å thick, with its lowest 57% of atoms held and Al outermost. In rev-vdW-DF2 it had the lowest surface energy of 8 endings of 5 low-index faces that aren't polar, each in its smallest cell, at chemical potentials midway between those of the film's equilibria with its two neighbouring solids. In rev-vdW-DF2's tests of this slab with Cl, CO and an adatom, a finer k-mesh than the energies' moved an energy of adsorption by up to 0.02 eV (0.9%), a wider cell (where the site was the same) by 0.02 eV (0.9%), and more held layers by 0.02 eV (1.2%), where the percentages are of those energies' mean size.", "method": "Plane-wave PAW DFT in our DFT code. rev-vdW-DF2 made the structures and vibrations, from starts that learned potentials proposed, and r²SCAN+rVV10, optB88-vdW and RPBE are single points on those structures. optB88-vdW is close kin to rev-vdW-DF2, so their agreement shows little, and RPBE has no dispersion, so it binds large fragments too weakly. A star marks what is adsorbed. Each fragment is alone in its cell on a clean face, where a film that grows is crowded and rough. Energies are electronic, with no zero-point energy unless they say so. The slab is Al48Ru36, with its lowest 48 atoms held, in a cell of 1.07 nm² by 25 Å, with a dipole correction. Its k-mesh is 2×2 shifted for structures and 3×3 for energies, which are extrapolated from a Gaussian smearing of 0.2 eV. Each energy had a search for lower electronic states. rev-vdW-DF2's also tested for a magnet, and the other methods have spin only where it found one. Wavenumbers are with the slab held still, so by the reduced mass the stretch of a bond to one of its atoms is too low, by up to about half where that atom is much the lighter. Reactants and products are each at their lowest found, and apart, from runs that aren't among those timed here. Atoms count as bonded within 1.22 times the sum of their covalent radii plus 0.1 Å, and hollows of different stacking aren't told apart.", "search": "The learned potential PET-MAD began 18 scans and 40 guesses with the bonds half made, and refined the lowest, which it also tried at 24 other places. Another learned potential climbed from 32 copies of the lowest tops. DFT tried 4 of the lowest paths, and a lower one may exist. Moves between sites and conformers are taken to be faster than the step. One calculator jumped between all these structures, which is the likely cause of any warning on its trajectory's energy.", "known_errors": ["Against 15 barriers of small molecules on Ru, Rh, Ir and NiAl, derived from measurements (three are those of functionals that match molecular beams, one of them RPBE), the mean absolute error was 0.41 eV (46% of the mean size) in rev-vdW-DF2, 0.50 (55%) in r²SCAN+rVV10, 0.35 (39%) in optB88-vdW and 0.16 (18%) in RPBE. On average rev-vdW-DF2 put the 7 from the gas 0.56 eV (77%) too low, the 5 splittings on the surface 0.29 eV (31%) too low and the 3 recombinations 0.28 eV (22%) too high. In rev-vdW-DF2, 29 differences between them of over 0.2 eV (0.87 on average) were 58% off, and 86% had the right sign. So rev-vdW-DF2 missed our pass mark (0.2 eV and 25%, with differences under 50% off and 85% right in sign). RPBE met it. Trends between faces are barely tested. No measured case had a halogen, a precursor or a large ligand, or was on Mo or a silicide.", "No measured case had B, Si, P, a bare cluster or a C–C scission, and the error in an energy of formation grows with each atom.", "A random 162 steps were searched again on PET-MAD alone, about three times as hard and from another seed. In rev-vdW-DF2 its top was over 0.1 eV lower (about 14% of a typical barrier) in 24, and that much higher in 11. Only 10 of the lower ones were converged saddles that lead to the products, and those were at most 0.5 eV lower.", "As a test of the program alone, VASP made r²SCAN+rVV10 single points on the same structures for 1099 steps of smaller fragments without spin. Its barriers differed from our DFT code's by a mean 0.004 eV (0.6% of their mean size), and by at most 0.03."], "outcome": "The top is a saddle that was converged on DFT's forces, with a negative curvature along its mode. DFT relaxations from its two sides gave the structures before and after it. Those could stop at 0.05 eV/Å, so either may be a shelf and no true minimum.", "top_above_the_reactants_eV": {"rev-vdW-DF2": 2.02, "r²SCAN+rVV10": 2.03, "optB88-vdW": 2.04, "RPBE": 2.08, "range": "0.06 eV, 3% of their mean size (0.02 eV without RPBE)"}, "reaction_energy_eV": {"rev-vdW-DF2": 0.95, "r²SCAN+rVV10": 1.02, "optB88-vdW": 1.06, "RPBE": 1.04, "range": "0.11 eV, 11% of their mean size (0.11 eV without RPBE)", "signs": "agree"}, "rates": {"about": "By transition-state theory, at kT/h over the highest in free energy of the top and the two sides, with no tunnelling, diffusion or count of equivalent paths. Where two fragments meet, a constant is per site, and is to be multiplied by both coverages. The adsorbate's atoms vibrate harmonically on a rigid slab, with imaginary modes and those under 50 cm⁻¹ raised to that, which understates the entropy of what is loosely bound.", "°C": [200, 300, 400], "forward": {"rev-vdW-DF2_zero_point_change_to_the_top_eV": -0.06, "rev-vdW-DF2_prefactor_over_the_top_at_300_°C_per_s": "1.9e+13", "log10_rate_constant_per_s": {"rev-vdW-DF2": [-7.6, -3.9, -1.3], "r²SCAN+rVV10": [-7.8, -4.0, -1.4], "optB88-vdW": [-7.8, -4.1, -1.4], "RPBE": [-8.3, -4.5, -1.8], "range": [0.7, 0.6, 0.5], "range_without_RPBE": [0.2, 0.2, 0.1]}}, "backward": {"rev-vdW-DF2_zero_point_change_to_the_top_eV": 0.0, "rev-vdW-DF2_prefactor_over_the_top_at_300_°C_per_s": "3.4e+13", "log10_rate_constant_per_s": {"rev-vdW-DF2": [2.0, 4.1, 5.5], "r²SCAN+rVV10": [2.7, 4.6, 6.0], "optB88-vdW": [3.1, 4.9, 6.3], "RPBE": [2.3, 4.3, 5.8], "range": [1.1, 0.8, 0.8], "range_without_RPBE": [1.1, 0.8, 0.8]}}}, "in_rev-vdW-DF2": {"apart": {"CCCCC*": "C to 2 Al (×3)", "C*": "C to 4 Al and 1 Ru", "CCCC*": "C to 2 Al (×4)"}, "along_the_path": {"before": {"eV_against_the_top_on_the_structures_mesh": -0.8, "parting_C1–C2_Å": 1.45, "bonded": "C to 2 Al and 1 Ru; C to 2 Al (×2); C to 1 Al (×2)"}, "top": {"eV_against_the_top_on_the_structures_mesh": 0.0, "parting_C1–C2_Å": 2.14, "bonded": "C to 2 Al and 1 Ru; C to 2 Al; C to 1 Al (×3)"}, "after": {"eV_against_the_top_on_the_structures_mesh": -0.41, "parting_C1–C2_Å": 3.3, "bonded": "C to 2 Al and 2 Ru; C to 1 Al (×3); C to 2 Al"}}, "at_the_top": {"bonds_to_the_slab_Å": {"C1–Al(s)": [1.93, 1.94], "C1–Ru(s)": [2.14], "C2–Al(s)": [2.02, 2.5], "C3–Al(s)": [2.38], "C4–Al(s)": [2.4], "C5–Al(s)": [2.0]}, "own_bonds_Å": {"C2–C3": 1.28, "C3–C4": 1.35, "C4–C5": 1.26}, "bader_charge_e": -3.43, "bader_charges_e": {"C1": -1.61, "C2": -0.54, "C3": -0.33, "C4": -0.38, "C5": -0.58}, "work_function_eV": {"clean": 3.36, "with_it": 4.21}, "d_band_centre_of_the_bonded_atoms_when_clean_eV": -1.24, "largest_move_of_a_slab_atom_Å": 0.23, "wavenumbers_cm-1": "281i 112 124 233 271 314 351 378 393 456 487 680 1039 1797 1879", "structure_Å": "C1 0.00 0.00 0.74; C2 0.80 1.68 1.81; C3 1.85 1.22 2.37; C4 3.00 0.53 2.38; C5 3.99 -0.08 1.88; Ru(s) 0.38 0.57 -1.28; Al(s) -1.84 0.21 0.17; Al(s) 0.93 -1.58 0.15; Al(s) -0.03 2.60 0.21; Al(s) 2.46 0.96 0.08; Al(s) 4.93 -0.66 0.21"}}, "run_times": ["a search for a fragment's poses with the learned potential PET-MAD (89 atoms): 733 s on 16 vCPUs (Intel Xeon).", "a search for a step's saddles with the learned potential PET-MAD (89 atoms): 473 s on 16 vCPUs (Intel Xeon).", "rev-vdW-DF2 search for a saddle and its ends in our DFT code, with the learned potential PET-MAD choosing the steps, 2 runs (89 atoms): 333 to 741 s each on 16 vCPUs (AMD EPYC).", "rev-vdW-DF2 relaxation of a slab in our DFT code (84 atoms): 28 s on 16 vCPUs (AMD EPYC).", "rev-vdW-DF2 single point on a slab in our DFT code, with a search for lower electronic states, 3 runs (84 to 89 atoms): 19 to 313 s each on 16 vCPUs (AMD EPYC, Intel Xeon).", "r²SCAN+rVV10 single point on a slab in our DFT code, with a search for lower electronic states, 2 runs (84 to 89 atoms): 89 to 122 s each on 16 vCPUs (AMD EPYC).", "optB88-vdW single point on a slab in our DFT code, with a search for lower electronic states, 2 runs (84 to 89 atoms): 42 to 84 s each on 16 vCPUs (AMD EPYC, Intel Xeon).", "RPBE single point on a slab in our DFT code, with a search for lower electronic states, 2 runs (84 to 89 atoms): 21 to 47 s each on 16 vCPUs (AMD EPYC, Intel Xeon).", "searches for saddles and their ends with a learned potential, and not DFT (89 atoms): 15 s on one shared H100.", "rev-vdW-DF2 force constants of an adsorbate by finite differences in our DFT code (89 atoms): 384 s on 16 vCPUs (AMD EPYC)."]}